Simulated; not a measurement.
{"formula": "SrCmIO6", "space_group": "P-31c", "property": "relaxed structure and formation energy", "method": {"name": "r²SCAN", "program": "dft", "known_error": "On compounds of Pa to Cm in our tests, with or without rVV10, it missed over 50 measured formation enthalpies by 0.07 to 0.08 eV per atom and 147 volumes by 2.2% on average."}, "notes": ["DFT took every step of the relaxation. No distortion of lower symmetry was looked for, except any that an order of spins or orbitals brings, so the crystal may be unstable against one.", "The values with spin–orbit coupling rest on a further run, with no atom moved and the spins started along c. All the others leave it out. With Pa to Cm we haven't tested the coupling's effect on the formation energy against measurement, and it can differ much between functionals and between programs.", "The hull is built from a list of measured and predicted phases of these elements, in the same method. Most of those were relaxed by a learned potential and then loosely by DFT, which in a few left the potential's cell as it was.", "In our tests the cohesive energies of Th to Cm missed by up to 1 eV per atom.", "The density takes Cm's mass number as 247.", "Our list of phases has no other structure of this formula, so none was compared.", "Nearly all the compounds of Cm from which the hull is built are copies of like elements' compounds, so a missing competing phase is likelier than usual.", "Curium has no stable isotope, so this crystal is radioactive.", "Its gap is called direct or indirect in the zone of the magnetic cell, which is twice as large as the crystal's primitive cell and folds its bands.", "The gap in r²SCAN is typically 20 to 30% too narrow, by our tests.", "With spin–orbit coupling a gap in r²SCAN is usually too narrow, so it needn't be nearer the real one than the gap without.", "r²SCAN can choose the wrong magnetic order, or give one to a crystal that really has none."], "caution": "Some of these results are doubtful; see the notes after them.", "values": {"formation_energy_eV_per_atom": -1.957, "energy_above_hull_meV_per_atom": 27, "cohesive_energy_eV_per_atom": 4.61, "band_gap_eV": 2.2, "gap_is_direct": false, "least_direct_gap_eV": 2.3, "density_g_per_cm3": 6.57, "volume_Å3_per_atom": 15.66, "magnetic_order": "antiferromagnetic", "kind_of_order_is_decided_in_this_method": true, "net_moment_μB_per_formula_unit": 0.0, "formation_energy_with_spin_orbit_eV_per_atom": -1.94, "band_gap_with_spin_orbit_eV": 1.81, "dimensions_of_bonding": 3, "is_polar": false, "nearest_neighbours_Å": {"I–O": 1.89, "Cm–O": 2.36, "Sr–O": 2.56}, "neighbours": {"Sr": "6 O at 2.56 Å [SrO₆ octahedron, angles 86 to 94°]", "Cm": "6 O at 2.36 Å", "I": "6 O at 1.89 Å [IO₆ octahedron]", "O": "1 I at 1.89 Å, 1 Cm at 2.36 Å and 1 Sr at 2.56 Å"}, "lowest_mixture_of_other_formulas": [{"formula": "Sr(IO3)2", "space_group": "P-1", "share_of_atoms": 0.375, "formation_energy_eV_per_atom": -1.135}, {"formula": "CmO2", "space_group": "Fm-3m", "share_of_atoms": 0.333, "formation_energy_eV_per_atom": -3.026}, {"formula": "Sr5I2O12", "space_group": "Pnma", "share_of_atoms": 0.264, "formation_energy_eV_per_atom": -2.079, "structure_is_by_analogy": true}, {"formula": "O2", "space_group": "C2/m", "share_of_atoms": 0.028, "formation_energy_eV_per_atom": -0.028, "structure_is_from": "the Materials Project"}], "energy_above_that_mixture_meV_per_atom": 27}, "structure": {"cell": {"a": 5.764, "c": 9.795}, "sites": [["Sr", "2b", 0, 0, 0], ["Cm", "2c", "1/3", "2/3", 0.25], ["I", "2d", "2/3", "1/3", 0.25], ["O", "12i", 0.0598, 0.4001, 0.641]], "relaxed_in": "r²SCAN", "before_relaxation": {"source": "a guess, made by putting other elements into another crystal's structure, with its cell estimated from like compounds, by learned potentials and a fit to DFT's volumes", "space_group": "P-31c", "cell": {"a": 5.818, "c": 9.461}, "sites": [["Sr", "2b", 0, 0, 0], ["Cm", "2c", "1/3", "2/3", 0.25], ["I", "2d", "2/3", "1/3", 0.25], ["O", "12i", 0.0601, 0.3994, 0.6414]]}}, "notes_on_the_results": {"notes": ["Through its 6 O, Sr shares corners with 6 Cm and 6 I. Through its 6 O, Cm shares edges with 3 I, and corners with 6 Sr. Through its 6 O, I shares edges with 3 Cm, and corners with 6 Sr.", "The formation energy is relative to fcc Sr (ferromagnetic in r²SCAN, unlike the real metal; the moments lower that metal by about 8 meV per Sr atom), antiferromagnetic distorted double hcp Cm, solid I₂ and O₂ molecules.", "The relaxed crystal is itself among the listed phases, one built by analogy with a form of SrNdIO₆.", "Its band edges weren't searched for again with spin–orbit coupling, so its gap with that may be too wide."]}, "run_times": {"relaxation_and_ground_state": ["r²SCAN single point, 3 runs (18 atoms, spin-polarised): from 38 s (32 k-points, light settings) to 54 s (48 k-points) on 4 vCPUs (Intel Xeon), summing to 2.2 min.", "r²SCAN single point, 7 runs (spin-polarised): from 17 s (36 atoms, 16 k-points, light settings) to 3.7 min (36 atoms, 96 k-points) on 16 vCPUs (Intel Xeon), summing to 6.8 min.", "r²SCAN relaxation (18 atoms, 48 k-points, spin-polarised, 6 steps): 98 s on 16 vCPUs (Intel Xeon).", "r²SCAN single point with band energies, 3 runs (36 atoms, spin-polarised): from 97 s (12 k-points, bands at 14 k-points) to 6.3 min (96 k-points, bands at 69 k-points) on 16 vCPUs (Intel Xeon), summing to 13 min.", "r²SCAN+SOC single point with band energies (36 atoms, 12 k-points, bands at 14 k-points): 7.0 min on 16 vCPUs (Intel Xeon).", "Together these used 7.8 vCPU-hours."]}}